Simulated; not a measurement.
{"formula": "SrLaCoO4", "space_group": "I4mm", "property": "piezoelectric response", "method": {"name": "r²SCAN+U (U = 2.3 eV on Co), from the Berry phases and stresses of strained cells, the Born charges and the vibrations at Γ, at 0 K", "program": "dft", "known_error": "In our tests of r²SCAN on three crystals like wurtzite, d₃₃ was 2 to 20% from the measured one, and a soft crystal's coefficients, or those whose electrons' and atoms' parts largely cancel, can be much further off."}, "notes": ["The coefficients are the independent ones of one domain, in Voigt's notation, with x along a and y in the plane of a and b. e is for a held strain, and d for a free crystal. Both change sign in the inverted crystal.", "The remaining notes are on the crystal's structure and ground state.", "In a compound of low-spin Fe, Co or Ni without moments, the gap in r²SCAN+U can be too wide as well as too narrow."], "values": {"largest_longitudinal_e_C_per_m2": 1.07, "largest_longitudinal_d_pC_per_N": 5.0, "largest_shear_d_pC_per_N": 5.8, "size_of_hydrostatic_d_pC_per_N": 0.9, "largest_longitudinal_g_mV_m_per_N": 34.9, "largest_thickness_coupling_k2_percent": 2.8, "largest_shear_thickness_coupling_k2_percent": 2.1, "largest_clamped_film_e31f_C_per_m2": 0.66, "largest_harvesting_figure_GPa": 3.1, "e_C_per_m2": {"e15": 0.16, "e31": 0.31, "e33": -1.07}, "d_pC_per_N": {"d15": 2.0, "d31": 2.0, "d33": -5.0}, "elastic_constants_GPa": {"C11": 325, "C12": 63.5, "C13": 97.2, "C33": 293, "C44": 80.0, "C66": 84.1}}, "structure": {"cell": {"a": 3.801, "c": 12.308}, "sites": [["Sr", "2a", 0, 0, 0], ["La", "2a", 0, 0, 0.2797], ["Co", "2a", 0, 0, 0.6352], ["O", "2a", 0, 0, 0.4755], ["O", "2a", 0, 0, 0.7988], ["O", "4b", 0, 0.5, 0.1455]], "relaxed_in": "r²SCAN+U (U = 2.3 eV on Co)", "starting_structure": "a calculated one from the Materials Project"}, "ground_state": {"method": "r²SCAN+U", "program": "dft", "energy_above_hull_meV_per_atom": 6, "magnetic_order": "none"}, "notes_on_the_results": {"notes": ["The longitudinal e is largest in size along c, at −1.07 C/m². Of that, −0.29 comes from the electrons with the atoms held, and −0.78 from the atoms' shifts, to which the vibration at 361 cm⁻¹ (70% O and 27% Co, by kinetic energy) gives −0.72.", "A plate's most nearly longitudinal thickness vibration has a coupling k² of up to 2.8%, with the plate's normal along c. Along it, the static permittivity with the cell held is 15.4, and the stiffness against stretching is 293 GPa. A shear thickness vibration's k² is up to 2.1%, with the normal along (x, y, z) = (0.39, 0.39, 0.83). Its motion is along (x, y, z) = (0.61, 0.61, −0.50), with an e of 0.54 C/m² in size and a stiffness at zero field of 91.8 GPa. The static permittivity along that normal is 16.8.", "In a film that its substrate holds in the plane, the transverse coefficient e₃₁,f, which is the charge on its faces for a stretch in the plane, is up to 0.66 C/m² in size, with the film's normal along c. With that normal, e₃₁,f is +0.66 C/m² for any stretch in the plane. Of the +0.66, +0.27 comes from the electrons with the atoms held, and +0.39 from the atoms' shifts, to which the vibration at 361 cm⁻¹ (70% O and 27% Co, by kinetic energy) gives +0.51. The harvesting figure e₃₁,f²/ε is up to 3.1 GPa, with the normal along c, where the film's relative permittivity is 15.9.", "In size, the largest longitudinal d is 5.0 pC/N, along c. The largest voltage coefficient g of a plate with electrodes on its faces, which is d over the free crystal's permittivity, both along its normal, is 34.9 mV m/N, along c. The largest shear coefficient of any cut is 5.8 pC/N in size, with the field along any direction 33° from c, and the shear in a plane that contains the field. The hydrostatic coefficient, which is the polarisation that an equal pressure on all sides gives, is 0.9 pC/N in size. For a field along the polar axis, in whichever sense gives the larger result, the least of the three principal strain coefficients is −2.0 pC/N.", "The remaining notes are on the crystal's structure and ground state.", "The crystal lies 6 meV per atom above another structure of this formula, one from our own calculations in space group C2/m."]}, "run_times": {"this_property": ["r²SCAN+U DFPT Γ-point phonons, permittivity and Born charges with their ground state (7 atoms, 147 k-points, further k-points of its own for the field's response): 57 s on 4 vCPUs (AMD EPYC).", "r²SCAN+U single point with Berry-phase polarisation, 5 runs (7 atoms, 9×9×9 k-mesh): 16 to 30 s each on 4 vCPUs (AMD EPYC), summing to 1.9 min.", "Together these used 11 vCPU-minutes."]}}